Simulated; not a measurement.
{"formula": "La8O5N3", "space_group": "R-3m", "property": "relaxed structure and formation energy", "method": {"name": "r²SCAN", "program": "dft", "known_error": "On compounds other than oxides and halides in our tests, it missed measured formation enthalpies by 0.06 eV per atom and volumes by 1.6% on average. Its competing phases and elements may have used any of our builds. Put on one zero, their energies agreed within 0.13 meV per atom in nine of ten, but about one magnetic run in fifty ended in another state."}, "notes": ["A learned potential took the relaxation's first steps, and DFT finished it. No distortion of lower symmetry was looked for, except any that an order of spins or orbitals brings, so the crystal may be unstable against one.", "The hull is built from a list of measured and predicted phases of these elements, in the same method. Most of those were relaxed by a learned potential and then loosely by DFT, which in a few left the potential's cell as it was.", "The states at the Fermi level are averaged over about 0.1 eV.", "A label such as La1 counts that element's sites, in the structure's order.", "The formation energy is relative to double hcp La, O₂ molecules and N₂ molecules.", "Our list of phases has no other structure of this formula, so none was compared."], "structure": {"cell": {"a": 7.356, "c": 18.014}, "sites": [["La", "6c", 0, 0, 0.2513], ["La", "18h", 0.1653, 0.8347, 0.5847], ["O", "3a", 0, 0, 0], ["O", "3b", 0, 0, 0.5], ["O", "9d", 0.5, 0, 0.5], ["N", "9e", 0.5, 0, 0]], "relaxed_in": "r²SCAN", "before_relaxation": {"source": "a guess, made by putting other elements into another crystal's structure, and relaxing or resizing it with learned potentials", "space_group": "R-3m", "cell": {"a": 7.339, "c": 18.027}, "sites": [["La", "6c", 0, 0, 0.2516], ["La", "18h", 0.1651, 0.8349, 0.5849], ["O", "3a", 0, 0, 0], ["O", "3b", 0, 0, 0.5], ["O", "9d", 0.5, 0, 0.5], ["N", "9e", 0.5, 0, 0]]}}, "values": {"formation_energy_eV_per_atom": -2.553, "energy_above_hull_meV_per_atom": 1, "cohesive_energy_eV_per_atom": 6.3, "band_gap_eV": 0.0, "states_at_fermi_level_per_eV_per_atom": 0.29, "unenhanced_sommerfeld_coefficient_mJ_per_K2_per_mol_of_atoms": 0.67, "density_g_per_cm3": 7.28, "volume_Å3_per_atom": 17.59, "magnetic_order": "none", "dimensions_of_bonding": 3, "is_polar": false, "nearest_neighbours_Å": {"La–N": 2.58, "La–O": 2.6}, "neighbours": {"La1": "3 N at 2.59 Å and 3 O at 2.61 Å [LaN₃O₃ octahedron]", "La2": "2 N at 2.58 Å and 4 O (2 at 2.60 and 2 at 2.62 Å) [LaN₂O₄ octahedron]", "O1": "6 La at 2.60 Å", "O2": "6 La at 2.60 Å", "O3": "6 La (2 at 2.61 and 4 at 2.62 Å)", "N": "6 La (4 at 2.58 and 2 at 2.59 Å)"}, "shortest_distances_of_other_pairs_Å": {"La–La": 3.63}, "lowest_mixture_of_other_formulas": [{"formula": "La3O2N", "space_group": "Fddd", "share_of_atoms": 0.75, "formation_energy_eV_per_atom": -2.613, "structure_is_by_analogy": true}, {"formula": "La2ON", "space_group": "R-3m", "share_of_atoms": 0.25, "formation_energy_eV_per_atom": -2.375, "structure_is_from": "Alexandria"}], "energy_above_that_mixture_meV_per_atom": 1}, "notes_on_the_results": {"notes": ["Through its 3 O and 3 N, La1 shares edges with 12 La, and corners with 6 La (La–N/O–La 180°). Through its 4 O and 2 N, La2 shares edges with 12 La, and corners with 6 La (La–N/O–La 180°).", "The relaxed crystal is itself among the listed phases, one built by analogy with a form of Pr₈O₅N₃.", "No lower state came from starting with parallel spins. The first, coarse run had moments, which died in the relaxation."]}, "run_times": {"relaxation_and_ground_state": ["The learned potential PET-MAD, first guess at the structure, which DFT may not use (16 atoms): 11 s on 4 vCPUs (AMD EPYC).", "r²SCAN single point, 4 runs (16 atoms): from 10 s (5×5×5 k-mesh, light settings) to 21 s (5×5×5 k-mesh, spin-polarised, light settings) on 4 vCPUs (AMD EPYC), summing to 61 s.", "r²SCAN single point (16 atoms, 7×7×7 k-mesh): 10 s on 16 vCPUs (AMD EPYC).", "r²SCAN relaxation, 2 runs (16 atoms, 5×5×5 k-mesh, spin-polarised, 4 steps): 15 to 18 s each on 16 vCPUs (AMD EPYC).", "r²SCAN single point with band energies (16 atoms, 196 k-points, bands at 101 k-points): 17 s on 16 vCPUs (AMD EPYC).", "Together these used 21 vCPU-minutes."]}}